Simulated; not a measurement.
{"formula": "La5YIn6", "space_group": "Immm", "property": "relaxed structure and formation energy", "method": {"name": "r²SCAN", "program": "dft", "known_error": "On alloys and other crystals with few anions or none in our tests, it missed measured formation enthalpies by 0.05 eV per atom and volumes by 1.5% on average. Its competing phases and elements may have used any of our builds. Put on one zero, their energies agreed within 0.13 meV per atom in nine of ten, but about one magnetic run in fifty ended in another state."}, "notes": ["The hull is built from a list of measured and predicted phases of these elements, in the same method. Most of those were relaxed by a learned potential and then loosely by DFT, which in a few left the potential's cell as it was.", "In our tests the cohesive energies of 22 transition metals missed by 0.4 eV per atom on average, and a compound carries its elements' errors in proportion.", "The states at the Fermi level are averaged over about 0.1 eV.", "A label such as La1 counts that element's sites, in the structure's order.", "The formation energy is relative to double hcp La, hcp Y (ferromagnetic in r²SCAN, unlike the real metal; the moments lower that metal by about 40 meV per Y atom) and tetragonal In.", "Our list of phases has no other structure of this formula, so none was compared."], "structure": {"cell": {"a": 5.568, "b": 7.786, "c": 16.694}, "sites": [["La", "2a", 0, 0, 0], ["La", "4i", 0, 0, 0.3237], ["La", "4j", 0.5, 0, 0.1625], ["Y", "2d", 0.5, 0, 0.5], ["In", "4h", 0, 0.2262, 0.5], ["In", "8l", 0, 0.2625, 0.1608]], "relaxed_in": "r²SCAN", "before_relaxation": {"source": "a calculated one from the Alexandria database", "space_group": "Immm", "cell": {"a": 5.548, "b": 7.82, "c": 16.676}, "sites": [["La", "2a", 0, 0, 0], ["La", "4i", 0, 0, 0.3251], ["La", "4j", 0.5, 0, 0.163], ["Y", "2d", 0.5, 0, 0.5], ["In", "4h", 0, 0.2295, 0.5], ["In", "8l", 0, 0.2608, 0.1614]]}}, "values": {"formation_energy_eV_per_atom": -0.635, "energy_above_hull_meV_per_atom": 22, "cohesive_energy_eV_per_atom": 3.82, "band_gap_eV": 0.0, "states_at_fermi_level_per_eV_per_atom": 0.44, "unenhanced_sommerfeld_coefficient_mJ_per_K2_per_mol_of_atoms": 1.04, "density_g_per_cm3": 6.76, "volume_Å3_per_atom": 30.15, "magnetic_order": "none", "dimensions_of_bonding": 3, "is_polar": false, "nearest_neighbours_Å": {"Y–In": 3.26, "La–In": 3.35}, "neighbours": {"La1": "8 In (4 at 3.37 and 4 at 3.51 Å), 4 La at 3.89 Å and 2 Y at 3.89 Å", "La2": "8 In (4 at 3.35, 2 at 3.40 and 2 at 3.43 Å) and 4 La (2 at 3.87 and 2 at 3.90 Å)", "La3": "8 In (6 at 3.45 and 2 at 3.48 Å) and 6 La (2 at 3.87, 2 at 3.89 and 2 at 3.90 Å)", "Y": "8 In (4 at 3.26 and 4 at 3.29 Å) and 2 La at 3.89 Å", "In1": "2 Y at 3.29 Å, 6 La (2 at 3.43, 2 at 3.45 and 2 at 3.51 Å) and 1 In at 3.52 Å", "In2": "1 Y at 3.26 Å, 7 La at 3.35 to 3.48 Å and 1 In at 3.70 Å"}, "lowest_mixture_of_other_formulas": [{"formula": "LaIn", "space_group": "I4/mmm", "share_of_atoms": 0.639, "formation_energy_eV_per_atom": -0.66, "structure_is_from": "our own calculations"}, {"formula": "La2Y3In4", "space_group": "P2_1/c", "share_of_atoms": 0.25, "formation_energy_eV_per_atom": -0.635, "structure_is_by_analogy": true}, {"formula": "La3In5", "space_group": "Cmcm", "share_of_atoms": 0.111, "formation_energy_eV_per_atom": -0.686, "structure_is_by_analogy": true}], "energy_above_that_mixture_meV_per_atom": 22}, "notes_on_the_results": {"notes": ["DFT reaches this structure both by itself and after a learned potential has taken the relaxation's first steps. No distortion of lower symmetry was looked for, except any that an order of spins or orbitals brings, so the crystal may be unstable against one.", "No lower state came from starting with parallel or opposed spins. The first, coarse run had moments, which died in the relaxation."]}, "run_times": {"relaxation_and_ground_state": ["The learned potential PET-MAD, first guess at the structure, which DFT may not use (12 atoms): 10 s on 4 vCPUs (AMD EPYC).", "r²SCAN single point, 3 runs (12 atoms): from 17 s (120 k-points, light settings) to 25 s (24 k-points, spin-polarised) on 4 vCPUs (AMD EPYC), summing to 65 s.", "r²SCAN single point, 9 runs (12 atoms): from 11 s to 22 s (both of those: 120 k-points, spin-polarised, light settings) on 16 vCPUs (AMD EPYC), summing to 2.1 min.", "r²SCAN relaxation, 2 runs (12 atoms, 120 k-points, spin-polarised, 5 steps): 26 to 29 s each on 16 vCPUs (AMD EPYC).", "r²SCAN relaxation (12 atoms, 48 k-points, 2 steps): 16 s on 4 vCPUs (AMD EPYC).", "r²SCAN single point with band energies (12 atoms, 135 k-points, bands at 110 k-points): 19 s on 16 vCPUs (AMD EPYC).", "Together these used 59 vCPU-minutes."]}}